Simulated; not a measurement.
{"formula": "K3GdF6", "space_group": "P2_1/c", "property": "relaxed structure and ground state", "method": {"name": "optB86b-vdW", "program": "VASP 6.6.1", "in_general": "The crystal is relaxed with density functional theory in VASP, a plane-wave PAW code, using optB86b-vdW, a nonlocal van der Waals functional, with spin. DFT starts from a learned potential's guess (PET-MAD or PET-OMat) where that lies near the starting structure, and from the starting structure too where the guess goes far. A few collinear magnetic orders are tried wherever a moment survives, and the relaxation keeps the starting symmetry unless such an order lowers it. All this is at 0 K, for perfectly ordered crystals, without zero-point energy, spin–orbit coupling or a Hubbard U. VASP gives the energies, forces and stresses, and our own optimiser moves the atoms and the cell, with the stress corrected for the finite cutoff."}, "caution": "Some of these results are doubtful; see the notes after them.", "structure": {"cell": {"a": 6.331, "b": 6.619, "c": 10.89, "beta": 124.2}, "sites": [["K", "2a", 0, 0, 0], ["K", "4e", 0.2237, 0.0581, 0.7445], ["Gd", "2d", 0.5, 0, 0.5], ["F", "4e", 0.1618, 0.1798, 0.4449], ["F", "4e", 0.251, 0.7265, 0.4231], ["F", "4e", 0.398, 0.0636, 0.2721]], "relaxed_in": "optB86b-vdW", "starting_structure": "a calculated one from the Materials Project", "before_relaxation": {"space_group": "P2_1/c", "cell": {"a": 6.321, "b": 6.611, "c": 10.834, "beta": 124}, "sites": [["K", "2a", 0, 0, 0], ["K", "4e", 0.2217, 0.0571, 0.7424], ["Gd", "2d", 0.5, 0, 0.5], ["F", "4e", 0.1635, 0.1791, 0.448], ["F", "4e", 0.2471, 0.7288, 0.4207], ["F", "4e", 0.3966, 0.0674, 0.2717]]}}, "values": {"volume_Å3_per_atom": 18.87, "density_g_per_cm3": 3.42, "formation_energy_eV_per_atom": -3.431, "band_gap_eV": 4.6, "least_direct_gap_eV": 5.39, "magnetic_order": "ferromagnetic", "net_spin_moment_μB_per_formula_unit": 7.0, "largest_atomic_spin_moment_μB": 6.78}, "notes_on_the_results": {"notes": ["Relaxed K₃GdF₆: space group P2_1/c, 20 atoms in the primitive cell, 18.87 Å³ per atom, 3.42 g/cm³", "Neighbours: K1 has 6 F (2 at 2.57, 2 at 2.63 and 2 at 2.64 Å) [KF₆ octahedron, angles 83 to 97°]. K2 has 8 F at 2.63 to 3.45 Å [1 more F at 3.92 Å]. Gd has 6 F (2 at 2.22 and 4 at 2.23 Å) [GdF₆ octahedron]. F1 has 1 Gd at 2.22 Å and 4 K (2 at 2.57 to 2.65 and 2 at 2.98 to 3.16 Å). F2 has 1 Gd at 2.23 Å and 4 K (2 at 2.64, 1 at 2.87 and 1 at 3.45 Å). F3 has 1 Gd at 2.23 Å and 3 K (2 at 2.63 and 1 at 2.68 Å). The shortest K–K distance is 3.66 Å and K–Gd 3.73 Å.", "Formation energy: −3.431 eV per atom, from bcc K (space group Im-3m), hcp Gd (space group P6_3/mmc, antiferromagnetic in optB86b-vdW, unlike the real metal) and F₂ molecules.", "Magnetism: undecided, since the lowest states are too close to rank with confidence. One has opposed spins and no net moment, and the results here are for another, which is ferromagnetic, with a net moment of 7.00 μB per formula unit (μ₀M = 0.432 T). The moments within atomic spheres, whose radii are about 0.4 of each atom's shortest bond and so grow with it, are Gd 6.78 μB.", "This is the lowest state found from eight collinear starts. On the structure relaxed from parallel spins, rougher runs with fewer k-points give the states these energies in meV per Gd, by the share of Gd–Gd pairs that are opposed: all at 6.33 Å, none at 6.37 Å and none at 6.62 Å, −4.4; all at 6.33 Å, all at 6.37 Å and none at 6.62 Å, −4.4; all at 6.33 Å, half at 6.37 Å and all at 6.62 Å, −2.5; none at 6.33 Å, half at 6.37 Å and all at 6.62 Å, −0.2; parallel, 0. With the full k-points, and relaxed only where that promised a gain, the best other state (none at 6.33 Å, all at 6.37 Å and none at 6.62 Å) lies within 0.1 meV per Gd of it. The list leaves out further states, from −0.2 up.", "Band gap (optB86b-vdW): 4.60 eV, from the top of the valence bands at Γ in the majority spin to the bottom of the conduction bands at the zone-boundary point k = (0.5, 0, 0) in the other. The least direct gap within one spin is 5.39 eV, at the zone-boundary point k = (0.5, 0, 0). Here k is in the reciprocal axes of the conventional cell."]}, "run_times": {"this_calculation": ["VASP, optB86b-vdW single point, 17 runs (spin-polarised): from 80 s (20 atoms, 12 k-points, light settings) to 19 min (40 atoms, 32 k-points) on 32 vCPUs, summing to 99 min.", "The learned potential PET-OMat, finite-difference Hessian to precondition DFT's relaxation (20 atoms): 10 s on 4 vCPUs (AMD EPYC).", "VASP, optB86b-vdW relaxation (20 atoms, 18 k-points, spin-polarised, 3 steps): 5.4 min on 32 vCPUs (Intel Xeon).", "VASP, optB86b-vdW single point with band energies (20 atoms, 64 k-points, bands at 119 k-points, spin-polarised): 15 min on 32 vCPUs (Intel Xeon).", "Together these used 63 vCPU-hours."]}}